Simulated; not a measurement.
{"property": "adsorption energy", "adsorbate": "SiMe3Cl", "adsorbate_name": "chlorotrimethylsilane", "adsorbate_formula": "C3H9ClSi", "surface": "bare Cu(100)", "series": ["Adsorption of trimethylsilyl compounds, Me3SiX, on bare Cu(100), changing the group X", "Adsorption of the methylchlorosilanes on bare Cu(100), changing the number of Cl", "Adsorption of SiMe3Cl on bare Cu, changing the face"], "definition": "The energy of the slab with one adsorbate, less those of the relaxed clean slab and the free adsorbate, so that a negative one means binding. It has no zero-point, thermal or spin–orbit term.", "method": "Plane-wave PAW DFT, with a dipole correction and Gaussian smearing of 0.2 eV, extrapolated to none. r²SCAN+rVV10 relaxed the slabs at a cutoff of 570 eV with a shifted 2×2 mesh, and their energies are single points with a shifted 4×4 mesh. rev-vdW-DF2 and vdW-DF2 each relaxed the lowest structure and its references again, with no search of its own (so a looser form may be lower in it) and with the slab scaled to its own lattice, at 510 eV (570 for vdW-DF2). The free adsorbate is in a box, at Γ with 0.01 eV of smearing, relaxed from a conformer that the learned potential OrbMol chose. The DFT code's cutoffs are the middle of a smooth edge, and its single points have its search for lower electronic states. The slab's runs have no spin.", "slab": "The slab was cut from the bulk crystal, with 4 atomic layers. The lowest 2 are held at the bulk's places. Its cell has 64 Cu, and one adsorbate on one side, which is 0.99 per nm².", "search": "The learned potential PET-MAD with D3 and another learned potential proposed poses from 240 starts and 48 further moves. DFT took a few steps in 10 trials, and went on to relax 4. The search was for the whole molecule, and didn't look for its reactions, whose products may lie much lower. Starts were put in contact, so a barrier may lie between the gas and a structure here.", "known_errors": "Against 16 measured energies of NH₃ and small organic molecules on Cu, Ag, Au and Pt, r²SCAN+rVV10 failed our check. It missed them by 0.22 eV on average (31% of their mean), always binding too strongly, and changes between like cases by 0.22 eV (42%). The other methods' errors in the energies were 11% in rev-vdW-DF2, 34% in vdW-DF2 and 55% in RPBE (4 cases). None of those adsorbates had Cl or Si. Against the RPA on its own structures, on Cu, Ru, Mo and TiN, r²SCAN+rVV10 bound molecules more strongly by 0.42 eV on average (44%, in 38 cases), and atoms and radicals by 0.45 eV (12%, in 17). rev-vdW-DF2 did so by 21% and 13%. In 70 random cases, two searches that were at least as thorough as this one differed by over 0.05 eV in five (by up to 1.2 eV, or about 50%), and in a sixth only one of them found a minimum with the molecule whole. So a lower structure is missed in a few per cent or more. In 25 cases, 1.3 to 2 times the area moved the energy by 0.02 eV on average (1%), and 0.19 at most. On ten metallic faces two more held layers moved CO's and O's energies by 0.06 eV on average (2%), and by 0.13 at most.", "adsorption_energy_eV": {"r²SCAN+rVV10": -0.65, "rev-vdW-DF2": -0.49, "vdW-DF2": -0.41}, "agreement": "The 3 functionals agree on the sign. They span 0.24 eV, or 37% of r²SCAN+rVV10's value.", "log10_of_the_desorption_rate_per_s": {"about": "Only an estimate, which takes the binding energy for the barrier. Its prefactor of 1e16 per second is assumed, and could be off by two or three powers of ten. Each 0.1 eV of error in the energy is about another, and r²SCAN+rVV10 mostly binds too strongly, so the true rate is probably higher, and may lie outside the range. A reaction may come first.", "150 °C": {"r²SCAN+rVV10": 8, "range_over_the_functionals": [8, 11]}, "300 °C": {"r²SCAN+rVV10": 10, "range_over_the_functionals": [10, 12]}}, "in_r²SCAN+rVV10": {"geometry": {"about": "A bond here is a distance within 0.4 Å of the sum of two covalent radii, or 0.3 Å with H.", "binding": "Its Cl is bonded to 1 Cu of the surface.", "bonds_to_the_surface": {"adsorbate Cl (which had bonds to 1 Si) to surface Cu": {"ang": [2.55], "bond_index_ICOBI": [0.09]}}, "height_of_its_lowest_Cl_over_the_outermost_Cu_ang": 2.61, "its_most_changed_bonds_free_and_adsorbed_ang": {"Si–Cl": [[2.081, 2.124]]}, "largest_move_in_the_slab_but_for_H_ang": {"Cu": 0.09}, "shortest_distance_to_its_periodic_images_ang": 6.31}, "parts_of_the_energy_eV": {"straining_the_slab": 0.02, "straining_the_adsorbate": 0.03, "between_its_periodic_images_without_the_slab": 0.0, "joining_the_two_in_those_shapes": -0.7}, "rVV10's_term_within_the_whole_eV": -0.38, "bader_charges_e": {"net_on_the_adsorbate's_atoms": -0.02, "at_its_closest_bonds_before_and_after": {"adsorbate Cl (which had bonds to 1 Si)": [-0.81, -0.79], "surface Cu": [-0.02, 0.1]}}, "dipole_of_the_free_adsorbate_debye": 2.26, "work_function_clean_and_covered_eV": [4.66, 3.61], "d_band_centre_of_the_clean_site_from_the_fermi_level_eV": {"Cu": -2.5}, "other_relaxed_structures": [{"binding": "No atom of it is within bonding distance of the surface, and it has no ordinary hydrogen bond.", "energy_from_the_same_zero_eV": -0.47}], "structure": {"about": "In Å, from the slab's nearest atom, with z along the outward normal.", "cell_ang": [[10.07, 0.0, 0.0], [0.0, 10.07, 0.0], [0.0, 0.0, 26.0]], "adsorbate": ["Si -0.94 0.92 3.76", "C -2.69 0.47 3.37", "H -3.38 1.00 4.04", "H -2.95 0.76 2.34", "H -2.87 -0.60 3.47", "C -0.54 2.69 3.37", "H -1.10 3.36 4.03", "H 0.52 2.90 3.49", "H -0.82 2.94 2.34", "C -0.46 0.45 5.49", "H 0.60 0.65 5.67", "H -1.04 1.02 6.21", "H -0.63 -0.61 5.67", "Cl 0.30 -0.28 2.52"], "nearest_atoms_of_the_slab": ["Cu 0.00 0.00 0.00", "Cu -2.53 -0.01 -0.10", "Cu 0.01 2.53 -0.10", "Cu -2.51 2.51 -0.10", "Cu -5.03 -0.01 -0.09", "Cu 0.01 5.03 -0.09", "Cu 2.55 -0.01 -0.09", "Cu 0.00 -2.55 -0.09", "Cu -2.51 5.03 -0.09", "Cu -5.03 2.51 -0.09"]}}, "as_the_other_functionals_relaxed_it": {"rev-vdW-DF2": {"lattice_longer_by_percent": 1.3, "bond_from_its_Cl_to_Cu_ang": 2.65}, "vdW-DF2": {"lattice_longer_by_percent": 5.4, "binding": "No atom of it is within bonding distance of the surface, and it has no ordinary hydrogen bond.", "distance_from_its_Cl_to_Cu_ang": 3.07}}, "orbital_levels_from_the_vacuum_eV": {"about": "An empty level within 1.2 eV of the vacuum is left out.", "r²SCAN+rVV10": {"free_adsorbate": {"highest_filled": -7.3}}}, "runs_below": "They are those on the slab with its adsorbate, and any that ran out of memory. The references' had like inputs, and are left out with their warnings. The first steps were stopped after six on purpose, which the DFT code can call a failure.", "run_times": ["relaxations with a learned potential, and not DFT (78 atoms): 8 s on one shared H100.", "search for poses with the learned potential PET-MAD-S 1.6.0 and D3 (78 atoms): 1,032 s on 16 vCPUs (AMD EPYC).", "r²SCAN+rVV10 first steps from several poses in the DFT code, 3 runs (78 atoms): 540 to 1,066 s each on 8 vCPUs (AMD EPYC, Intel Xeon).", "r²SCAN+rVV10 relaxation, 3 runs (78 atoms): 173 to 672 s each on 8 vCPUs (AMD EPYC).", "r²SCAN+rVV10 single point, 4 runs (78 atoms): 219 to 502 s each on 16 vCPUs (AMD EPYC).", "rev-vdW-DF2 relaxation (78 atoms): 470 s on 8 vCPUs (AMD EPYC).", "rev-vdW-DF2 single point (78 atoms): 118 s on 16 vCPUs (AMD EPYC).", "vdW-DF2 relaxation (78 atoms): 632 s on 8 vCPUs (AMD EPYC).", "vdW-DF2 single point (78 atoms): 110 s on 16 vCPUs (AMD EPYC)."]}